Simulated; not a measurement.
{"formula": "GaMo4Se8", "space_group": "Imm2", "property": "Bader charges", "method": {"name": "r²SCAN, with Bader's analysis of the density", "program": "our DFT code", "known_error": "In our tests on over 100 crystals, our DFT code's and VASP's mean charges of an element differed by 0.01 e in the median, and by about 0.3 e at most, in perchlorates, where our DFT code's match a calculation with all the electrons."}, "notes": ["Sites are numbered by element in the order of the structure's list, and are given only where an element's atoms differ by 0.05 e or more.", "A Bader charge is not an oxidation state: in a salt it's usually smaller, and in an alloy it also counts how the atoms share the space.", "Our own script averages the atoms' charges, and gives any maximum of the density on a bond between two like atoms of a non-metal or metalloid to those atoms.", "The remaining notes are on the crystal's structure and ground state.", "r²SCAN can choose the wrong magnetic order, or give one to a crystal that really has none."], "caution": "The crystal's structure or ground state is in some doubt; see the notes after the results.", "values": {"mean_charges_e": {"Ga": 1.05, "Mo": 1.05, "Se": -0.66}, "charges_of_unlike_sites_e": {"Se1": -0.56, "Se2": -0.76, "Se3": -0.76, "Se4": -0.55}, "mean_basin_volumes_Å3": {"Ga": 14.7, "Mo": 14.2, "Se": 24.7}}, "structure": {"cell": {"a": 7.187, "b": 7.306, "c": 10.259}, "sites": [["Ga", "2a", 0, 0, 0], ["Mo", "4c", 0.192, 0, 0.4008], ["Mo", "4d", 0, 0.2016, 0.6029], ["Se", "4c", 0.2682, 0, 0.636], ["Se", "4c", 0.2717, 0, 0.1389], ["Se", "4d", 0, 0.2724, 0.8663], ["Se", "4d", 0, 0.2754, 0.3685]], "relaxed_in": "r²SCAN", "starting_structure": "a measured one from the Crystallography Open Database"}, "ground_state": {"method": "r²SCAN", "program": "our DFT code", "energy_above_hull_meV_per_atom": 15, "magnetic_order": "ferromagnetic", "kind_of_order_is_decided_in_this_method": false}, "notes_on_the_results": {"notes": ["The remaining notes are on the crystal's structure and ground state.", "The magnetic order is undecided, since the lowest states are too close to rank with confidence.", "The gap depends on the order: in r²SCAN and on the same k-points, another state, with opposed spins and no net moment, has a gap that is 0.07 eV wider.", "In r²SCAN, a gap as narrow as this crystal's is often half the real one, or less."]}, "run_times": {"this_property": ["Our DFT code, r²SCAN single point with Bader charges (13 atoms, 144 k-points, spin-polarised): 40 s on 16 vCPUs (AMD EPYC)."]}}